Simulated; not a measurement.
{"formula": "BaZn2Si2O7", "space_group": "Cmcm", "property": "point defect", "of": {"defect": "Al on Si's site"}, "method": {"name": "HSE06 supercell at one k-point, with the atoms held where r²SCAN left them after a search in PBEsol, and corrected for its size", "program": "VASP 6.6.1, with our DFT code for the band gap and the permittivities, and pydefect 0.10.1 for the correction", "known_error": "Only two deep acceptors' levels were checked, which were 0.06 and 0.13 eV deeper than measured; it binds localised holes less deeply than our study in r²SCAN, by up to 2 eV in the widest gaps."}, "notes": ["Charges from +1 to −1 were calculated, in a supercell of 72 atoms whose images lie 10.1 Å apart. There, at one mean-value k-point, away from Γ, VASP relaxed seven defect structures with PBEsol, and then, with r²SCAN, the best at each charge that the defect held. A relaxation stops, often at its first step in the second functional, once it is predicted to gain under 4 meV more in the first or 8 meV in the second, and that gain is counted. One that runs out of steps may have up to 50 meV left. The size correction (after Kumagai and Oba) uses a static permittivity of 8.1 to 10.4 by axis.", "This Al has no valence electron left to give once the defect's charge is −1, so at +1 the further holes are on the host's atoms, some of which may have formed a new bond. Only the nearest neighbours are listed, so longer bonds may be left out.", "The remaining notes are on the crystal's structure and ground state.", "The gap in r²SCAN is typically 20 to 30% too narrow, by our tests."], "caution": "Some of these results are doubtful; see the notes after them.", "values": {"host_band_gap_eV": 5.27, "stable_charges": [1, 0, -1], "further_charges_may_be_stable": true, "transition_levels": [{"charges": "+1/0", "above_valence_band_eV": 0.52, "below_conduction_band_eV": 4.74}, {"charges": "0/-1", "above_valence_band_eV": 1.06, "below_conduction_band_eV": 4.21}]}, "structure": {"cell": {"a": 12.96, "b": 7.838, "c": 6.625}, "sites": [["Ba", "4c", 0, 0.2335, 0.25], ["Zn", "8e", 0.2747, 0, 0], ["Si", "8g", 0.1187, 0.7962, 0.25], ["O", "4c", 0, 0.881, 0.25], ["O", "8g", 0.1929, 0.9663, 0.25], ["O", "16h", 0.1317, 0.3104, 0.5445]], "relaxed_in": "r²SCAN", "starting_structure": "a calculated one from the Materials Project"}, "ground_state": {"method": "r²SCAN", "program": "our DFT code", "energy_above_hull_meV_per_atom": 0, "magnetic_order": "none"}, "notes_on_the_results": {"notes": ["VASP then ran HSE06 on four of the defect's structures and on the perfect cell, with the atoms held. Those are the states that were stable in r²SCAN or might become so, and the hybrid hasn't tested any other charge. The valence-band top is the perfect cell's highest level, moved by r²SCAN's step from its k-point to the true top, and the gap of 5.3 eV is HSE06's by our DFT code.", "As the Fermi level rises through the gap, the defect's charge goes from +1 to 0, then −1. (+1/0) lies 0.52 eV above the valence-band top and 4.74 eV below the conduction-band bottom. (0/−1) lies 1.06 eV above the valence-band top and 4.21 eV below the conduction-band bottom.", "Counting from the valence-band top, the study from r²SCAN's energies, in the same gap, has (0/−1) at 1.74 eV. That study's energy at a charge of 0 isn't plain r²SCAN's, whose self-interaction tends to spread a carrier. The trapped hole's energy is taken from its orbital, as calculated in the same structure without that carrier.", "At a charge of −1, it has 4 O at 1.72 to 1.78 Å, where Si had 4 O at 1.61 to 1.68 Å. At a charge of 0, with one unpaired electron and 78% of the atoms' spin on one O, it has 4 O at 1.70 to 1.80 Å, where Si had 4 O at 1.61 to 1.68 Å. At a charge of +1, it has 4 O at 1.68 to 1.78 Å, where Si had 4 O at 1.61 to 1.68 Å, and lies 0.3 Å off the site, and 2 O atoms have moved 0.7 to 0.8 Å off their sites.", "With self-interaction taken out, the study in r²SCAN traps a hole 1.74 eV from the valence-band top, at a charge of 0. Methods can differ by half an eV or more on such a carrier, even on one structure.", "No starting structure put a second hole into the first one's distortion, so a state with two may lie lower than any here, which would deepen its level or add one.", "In the study in r²SCAN, the last hole at a charge of +1 is bound hardly more deeply, if at all, than one that traps itself in the perfect crystal, which gains 0.54 eV with its self-interaction avoided. So it may belong or pass to the host, and that charge may not be stable. HSE06 often makes so wide a gap too narrow, by a few tenths of an eV or, in the widest, by over 2 eV, so levels may lie further from one edge or both than is given, and one just inside the true gap may be missed.", "The remaining notes are on the crystal's structure and ground state.", "The crystal's relaxation began in space group Cmc2_1 with 24 atoms in the primitive cell, and ended within 0.03 Å of the higher symmetry of space group Cmcm."]}, "run_times": {"this_property": ["Our DFT code, r²SCAN single point (24 atoms, 36 k-points): 12 s on 4 vCPUs (AMD EPYC).", "Our DFT code, HSE06 single point with band energies (24 atoms, 3×3×3 k-mesh, bands at 1 k-point): 62 s on 16 vCPUs (AMD EPYC).", "Our DFT code, r²SCAN single point with band energies (24 atoms, 64 k-points, bands at 4 k-points): 19 s on 4 vCPUs (AMD EPYC).", "Our DFT code, r²SCAN DFPT Γ-point phonons, permittivity and Born charges with their ground state (24 atoms, 36 k-points, further k-points of its own for the field's response): 44 s on 16 vCPUs (AMD EPYC).", "pydefect, finite-size charge corrections, 14 runs: 2 to 5 s each on 4 vCPUs, summing to 43 s.", "Its runs, timed or not, include those on the perfect crystal, and the semilocal search for the defect's structures."]}}